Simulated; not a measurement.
{"material": "amorphous SiO₂/largely crystalline HfO₂ with an oxide layer of Th", "family": "dipole layers between amorphous silica and largely crystalline hafnia", "design": {"dopant": "Th", "codopant": null, "share": 50}, "added_cations_1e14_per_cm2": {"Th": 7.26}, "method": "Learned potentials made this structure. NEP89 quenched the two films, and PET-MAD relaxed them, and then, with every mass set to 25 u, melted the middle of the stack at 5000 K, held it at 3200 K for 4.5 ps, cooled it to 1400 K in 9 ps and then to 100 K, and relaxed it. r²SCAN at 500 eV (PAW, Γ point, dipole correction) then relaxed it for up to 12 steps, towards 0.12 eV/Å. Atoms tagged 0 stayed where the potentials put them, and those tagged 2 moved as one body. The undoped stacks' and crystalline oxides' values were calculated beforehand in the DFT code, with the same PAW files. A threshold shift is the vacuum step of a blank, which is the same stack with a layer of HfO₂, less this stack's.", "check_against_measurements": "This method missed its check: for six elements, differences between mean shifts were 0.32 V off, where 0.25 was allowed and predicting no change gives 0.44. That supports a large change's direction, and not its size. The other quantities are unchecked. No measured shift was compared for Th.", "limits": "There is no silicon channel, gate metal or fixed charge, and the layer was put at the interface by hand. The potentials have no explicit long-range electrostatics. PET-MAD's energies favour large dipoles more than r²SCAN's do, so it probably exaggerates differences between layers. The slab's free faces can set its gap. The melt's height is fixed by an assumed volume for each oxide, which the added thickness mostly repeats.", "note": "This is one small glass. Its step scatters from glass to glass by 0.6 to 1.2 V, depending on the layer, so only the mean of many is a prediction. A state's shares are as the DFT code divides it among the atoms, and another division would give other shares.", "zero_of_the_shifts": "The blank only adds HfO₂ to HfO₂, which should shift nothing, yet its vacuum step lies 0.26 ± 0.05 V from that of the stack with no layer, for an unknown cause. So the zero of these shifts is unsure by about that much, and those from the blank were mostly more negative than the measured ones.", "threshold_shift_of_all_cells_V": {"mean": -0.469, "standard_error": 0.066, "cells": 127, "mean_from_the_stack_with_no_layer": -0.197}, "r2SCAN": {"vacuum_step_hafnia_less_silica_eV": -0.971, "slab_gap_eV": 4.415, "highest_filled_state_shares": {"Si": 0.0, "O": 0.95, "Hf": 0.04, "Th": 0.01}, "lowest_empty_state_shares": {"Si": 0.0, "O": 0.4, "Hf": 0.6, "Th": 0.01}, "threshold_shift_V": -1.004, "largest_force_left_eV_per_angstrom": 0.079, "dopants": {"Th": {"effective_coordination_number": 5.85, "oxygen_bond_angstrom": 2.348, "share_of_its_oxygens_on_Si": 0.28, "share_of_its_oxygens_on_Hf": 0.59}}, "Si_O_Si_bridges": 44, "oxygens_on_one_Si": 8, "O_O_bonds": 0}, "structure_from_the_learned_potentials": {"cell_angstrom": [10.5, 10.5, 30.0], "elements": "Si Si O O O Si O Si Si O O Si O O Si O O O O O O Si O O Si Si Si Si O O O Si O O O O Si O Si O O O O O Si O O O Si O O Si O Si O O Si O O O Si O Si O O O O O Si O Si O O O O Hf O Hf O Hf O O Hf O Hf Hf O O Hf O O O Hf O Hf O Hf O O O Hf O Hf O Hf Hf O Hf O O O O O O O O O O O O Hf O O O O Hf Hf O O Hf O O O Hf Hf Hf O Hf O O Hf O O O O O O Th O O O O O O Th O O Th O Th Th Th O O Th O O Th", "tags": "011011000100011110110110101111011001110111111100100100111010000011000100212111112222122221121212211111221112212111212121221212121222212221112211111111111111111111111111", "positions_angstrom": [[5.265, 9.789, 6.359], [7.511, 5.804, 9.384], [0.086, 7.326, 14.97], [4.364, 3.748, 6.764], [8.276, 2.703, 9.394], [4.951, 4.789, 13.241], [2.082, 4.79, 7.414], [4.171, 7.804, 8.372], [0.012, 1.104, 7.086], [3.16, 9.321, 12.048], [4.382, 6.175, 8.092], [0.307, 8.926, 6.094], [2.952, 1.602, 7.569], [7.099, 9.152, 14.545], [10.171, 8.629, 11.364], [3.298, 2.43, 14.93], [8.517, 5.143, 10.472], [5.263, 8.869, 7.736], [0.02, 2.647, 13.879], [8.978, 8.931, 12.415], [6.665, 4.502, 8.884], [3.753, 7.925, 11.499], [1.786, 2.929, 9.306], [0.81, 10.486, 6.198], [8.168, 9.802, 13.479], [8.231, 9.89, 6.331], [7.734, 5.494, 14.051], [6.3, 6.778, 11.796], [9.957, 3.253, 11.397], [0.7, 9.966, 11.469], [0.596, 0.721, 8.584], [6.682, 1.728, 12.447], [6.391, 4.515, 14.012], [3.448, 6.298, 5.723], [4.139, 8.991, 5.433], [7.39, 6.693, 12.973], [2.229, 0.041, 11.563], [6.323, 2.474, 11.039], [2.056, 1.378, 8.902], [2.983, 6.614, 11.909], [9.495, 8.356, 9.891], [9.106, 4.778, 13.48], [6.739, 6.953, 10.248], [5.437, 5.415, 11.825], [9.344, 3.823, 10.008], [2.602, 1.23, 12.636], [1.498, 8.148, 5.303], [10.365, 4.466, 8.891], [9.385, 3.246, 12.938], [6.758, 9.815, 5.672], [2.825, 8.132, 7.514], [6.624, 2.971, 9.506], [8.307, 6.558, 8.184], [2.994, 7.885, 5.906], [4.013, 8.079, 9.923], [2.725, 0.554, 10.1], [3.734, 2.143, 13.397], [8.932, 0.849, 6.723], [4.147, 5.677, 14.347], [9.318, 9.075, 5.405], [3.603, 5.219, 6.984], [0.397, 2.699, 6.975], [4.455, 2.186, 7.37], [5.073, 0.924, 6.533], [5.284, 1.569, 13.298], [7.937, 2.54, 13.073], [5.297, 2.321, 8.769], [10.45, 8.149, 7.513], [1.056, 3.74, 8.084], [5.257, 7.962, 12.244], [9.045, 8.014, 8.342], [8.076, 9.159, 7.764], [2.087, 5.718, 24.637], [7.455, 9.621, 19.014], [9.082, 5.718, 24.634], [9.174, 8.546, 19.45], [3.747, 2.124, 19.1], [4.033, 5.912, 20.608], [8.26, 6.772, 18.655], [7.168, 0.588, 20.515], [9.076, 2.909, 24.693], [2.081, 0.468, 24.643], [0.334, 1.76, 24.271], [0.338, 0.506, 22.688], [8.677, 2.698, 18.501], [9.089, 9.597, 23.174], [9.087, 0.47, 24.645], [0.333, 3.233, 22.885], [3.835, 7.008, 24.269], [9.182, 10.38, 14.649], [5.831, 6.928, 20.243], [5.584, 8.158, 24.696], [7.532, 5.766, 20.415], [5.58, 0.468, 24.63], [1.938, 8.861, 19.099], [7.342, 0.501, 22.687], [2.085, 4.346, 23.166], [9.17, 4.57, 21.005], [2.103, 4.844, 21.004], [1.954, 1.945, 20.806], [5.539, 3.236, 19.276], [5.532, 1.852, 20.857], [9.08, 4.344, 23.168], [7.32, 5.754, 22.687], [0.184, 5.854, 20.603], [3.761, 0.725, 20.608], [9.388, 3.972, 17.011], [5.578, 4.348, 23.17], [2.087, 2.91, 24.694], [9.002, 7.14, 20.969], [2.085, 8.16, 24.695], [9.271, 8.708, 17.13], [2.127, 9.848, 20.998], [8.84, 1.817, 20.403], [7.339, 8.479, 22.884], [9.047, 9.879, 21.068], [5.58, 5.716, 24.648], [5.961, 9.83, 16.764], [3.822, 0.499, 22.682], [0.659, 4.974, 18.849], [5.585, 9.59, 23.166], [5.577, 2.908, 24.694], [3.358, 7.521, 19.675], [3.836, 8.475, 22.876], [1.806, 8.282, 17.196], [3.83, 1.759, 24.263], [1.959, 3.422, 19.333], [3.832, 3.222, 22.869], [5.601, 4.543, 20.991], [7.334, 7.008, 24.271], [0.338, 8.479, 22.874], [0.339, 5.756, 22.682], [7.327, 3.228, 22.875], [0.177, 0.897, 20.551], [0.337, 7.012, 24.265], [2.086, 9.596, 23.168], [3.839, 5.752, 22.685], [8.032, 10.069, 16.425], [0.495, 7.498, 19.466], [3.843, 4.742, 18.988], [7.33, 1.762, 24.265], [9.09, 8.158, 24.697], [4.758, 7.133, 16.852], [3.592, 10.043, 15.348], [7.286, 0.235, 12.453], [0.217, 10.028, 19.106], [3.661, 10.094, 18.76], [3.857, 1.233, 16.846], [2.364, 3.204, 17.32], [1.567, 0.744, 16.533], [5.456, 9.807, 20.896], [8.024, 6.072, 15.503], [0.414, 7.338, 11.933], [1.402, 4.988, 15.645], [1.172, 9.282, 15.431], [7.341, 4.23, 19.024], [8.853, 1.304, 16.996], [1.458, 6.19, 13.514], [0.26, 2.323, 18.886], [9.808, 6.244, 16.871], [5.424, 8.514, 18.693], [4.875, 8.37, 14.969], [5.08, 3.322, 17.122], [2.63, 7.854, 14.417], [3.673, 4.948, 16.547], [3.915, 3.633, 12.759], [6.839, 1.708, 18.733], [0.503, 2.699, 16.053]]}, "structure_after_r2SCAN": {"cell_angstrom": [10.5, 10.5, 30.0], "elements": "Si Si O O O Si O Si Si O O Si O O Si O O O O O O Si O O Si Si Si Si O O O Si O O O O Si O Si O O O O O Si O O O Si O O Si O Si O O Si O O O Si O Si O O O O O Si O Si O O O O Hf O Hf O Hf O O Hf O Hf Hf O O Hf O O O Hf O Hf O Hf O O O Hf O Hf O Hf Hf O Hf O O O O O O O O O O O O Hf O O O O Hf Hf O O Hf O O O Hf Hf Hf O Hf O O Hf O O O O O O Th O O O O O O Th O O Th O Th Th Th O O Th O O Th", "tags": "011011000100011110110110101111011001110111111100100100111010000011000100212111112222122221121212211111221112212111212121221212121222212221112211111111111111111111111111", "positions_angstrom": [[5.265, 9.789, 6.359], [7.493, 5.812, 9.367], [-0.158, 7.181, 14.762], [4.364, 3.748, 6.764], [8.261, 2.7, 9.322], [4.842, 4.691, 13.025], [2.082, 4.79, 7.414], [4.171, 7.804, 8.372], [0.012, 1.104, 7.086], [2.98, 9.192, 12.018], [4.382, 6.175, 8.092], [0.307, 8.926, 6.094], [2.952, 1.602, 7.569], [6.939, 9.1, 14.454], [10.095, 8.635, 11.342], [3.251, 2.43, 14.788], [8.5, 5.145, 10.451], [5.263, 8.869, 7.736], [0.011, 2.622, 13.766], [8.917, 8.873, 12.418], [6.665, 4.502, 8.884], [3.591, 7.809, 11.445], [1.791, 2.926, 9.304], [0.81, 10.486, 6.198], [8.038, 9.748, 13.426], [8.231, 9.89, 6.331], [7.576, 5.386, 13.901], [6.175, 6.735, 11.69], [9.902, 3.21, 11.333], [0.591, 9.993, 11.451], [0.596, 0.721, 8.584], [6.64, 1.662, 12.394], [6.296, 4.348, 13.735], [3.448, 6.298, 5.723], [4.139, 8.991, 5.433], [7.267, 6.617, 12.855], [2.151, -0.024, 11.514], [6.343, 2.482, 11.02], [2.056, 1.378, 8.902], [2.858, 6.465, 11.784], [9.431, 8.383, 9.878], [8.99, 4.702, 13.377], [6.684, 6.972, 10.176], [5.322, 5.37, 11.627], [9.307, 3.818, 9.96], [2.54, 1.15, 12.57], [1.498, 8.148, 5.303], [10.365, 4.466, 8.891], [9.326, 3.166, 12.866], [6.758, 9.815, 5.672], [2.825, 8.132, 7.514], [6.621, 2.973, 9.489], [8.307, 6.558, 8.184], [2.994, 7.885, 5.906], [3.94, 8.082, 9.903], [2.699, 0.49, 10.071], [3.677, 2.086, 13.276], [8.932, 0.849, 6.723], [4.072, 5.54, 14.174], [9.318, 9.075, 5.405], [3.603, 5.219, 6.984], [0.397, 2.699, 6.975], [4.455, 2.186, 7.37], [5.073, 0.924, 6.533], [5.226, 1.508, 13.215], [7.928, 2.388, 13.068], [5.297, 2.321, 8.769], [10.45, 8.149, 7.513], [1.056, 3.74, 8.084], [5.105, 7.874, 12.187], [9.045, 8.014, 8.342], [8.076, 9.159, 7.764], [1.73, 5.6, 24.414], [7.158, 9.543, 18.74], [8.726, 5.6, 24.41], [8.847, 8.436, 19.258], [3.417, 1.983, 18.911], [3.67, 5.788, 20.394], [7.912, 6.66, 18.471], [6.836, 0.483, 20.3], [8.719, 2.79, 24.47], [1.724, 0.349, 24.42], [-0.023, 1.641, 24.048], [-0.019, 0.388, 22.464], [8.325, 2.652, 18.354], [8.732, 9.479, 22.95], [8.73, 0.351, 24.422], [-0.024, 3.114, 22.662], [3.478, 6.889, 24.046], [9.026, 10.349, 14.601], [5.471, 6.799, 20.059], [5.227, 8.039, 24.473], [7.187, 5.671, 20.204], [5.223, 0.349, 24.406], [1.594, 8.734, 18.844], [6.985, 0.382, 22.464], [1.728, 4.227, 22.942], [8.825, 4.446, 20.764], [1.754, 4.715, 20.799], [1.621, 1.825, 20.607], [5.187, 3.114, 19.1], [5.193, 1.722, 20.674], [8.723, 4.225, 22.944], [6.964, 5.636, 22.464], [-0.158, 5.724, 20.382], [3.418, 0.584, 20.393], [9.086, 3.889, 16.854], [5.221, 4.229, 22.946], [1.73, 2.792, 24.471], [8.667, 7.025, 20.774], [1.728, 8.042, 24.472], [8.951, 8.574, 16.971], [1.773, 9.726, 20.769], [8.508, 1.706, 20.214], [6.982, 8.36, 22.661], [8.692, 9.765, 20.851], [5.223, 5.597, 24.424], [5.61, 9.721, 16.582], [3.466, 0.38, 22.459], [0.351, 4.854, 18.642], [5.228, 9.471, 22.943], [5.22, 2.79, 24.471], [3.006, 7.395, 19.449], [3.479, 8.356, 22.653], [1.419, 8.168, 16.961], [3.473, 1.64, 24.04], [1.646, 3.292, 19.132], [3.475, 3.104, 22.645], [5.224, 4.42, 20.794], [6.977, 6.889, 24.048], [-0.019, 8.36, 22.651], [-0.018, 5.637, 22.459], [6.97, 3.11, 22.651], [-0.151, 0.78, 20.336], [-0.02, 6.893, 24.042], [1.729, 9.478, 22.944], [3.482, 5.633, 22.462], [7.731, 9.972, 16.356], [0.146, 7.37, 19.235], [3.496, 4.611, 18.785], [6.973, 1.643, 24.042], [8.733, 8.04, 24.474], [4.498, 7.02, 16.684], [3.328, 9.946, 15.074], [7.191, 0.149, 12.341], [-0.116, 9.915, 18.899], [3.336, 9.951, 18.531], [3.601, 1.086, 16.65], [2.051, 3.038, 17.123], [1.309, 0.585, 16.304], [5.133, 9.675, 20.66], [7.748, 5.951, 15.369], [0.373, 7.352, 11.847], [1.225, 4.899, 15.48], [0.938, 9.167, 15.121], [6.965, 4.141, 18.835], [8.549, 1.232, 16.875], [1.241, 6.001, 13.372], [-0.069, 2.217, 18.688], [9.56, 6.178, 16.702], [5.106, 8.371, 18.51], [4.639, 8.247, 14.797], [4.795, 3.163, 16.98], [2.437, 7.624, 14.31], [3.401, 4.798, 16.345], [3.836, 3.519, 12.524], [6.508, 1.61, 18.553], [0.142, 2.496, 16.003]]}, "run_times": ["melt and quench of 2 cells with the learned potential PET-MAD, 64 runs (168 atoms): 2,776 to 5,001 s each on 4 vCPUs (AMD EPYC, Intel Xeon).", "r²SCAN relaxation, 127 runs (168 atoms): 162 to 802 s each on 16 vCPUs (AMD EPYC, Intel Xeon).", "HSE06 single point, 4 runs (168 atoms): 509 to 933 s each on 16 vCPUs (AMD EPYC, Intel Xeon)."]}